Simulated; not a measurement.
{"formula": "Mg7InSn2", "space_group": "I4/mmm", "property": "electric field gradients and quadrupole couplings", "method": {"name": "r²SCAN", "program": "dft", "known_error": "In our tests on 74 crystals, 83 quadrupole couplings of various elements lay typically 10% from the measured ones, and within 25% four times in five, though small ones can be far off."}, "notes": ["The gradients are for atoms at rest. Vzz is the tensor's principal value of largest size. A coupling is the size of eQVzz/h, for the isotope's tabulated quadrupole moment Q (Stone, IAEA, INDC(NDS)-0833, 2021). A site's number counts its element's sites in the structure's order.", "Spin–orbit coupling is left out, which can move the gradients at and beside In and Sn. In our tests it moved some heavy elements' by next to nothing, and Bi's in Bi₂Se₃ by over half."], "caution": "Some of these results are doubtful; see the notes after them.", "values": {"sites": {"Mg1": {"Vzz_1e21_V_per_m2": 0.95, "asymmetry": 0.0, "isotope": "25Mg", "quadrupole_coupling_size_MHz": 4.59, "highest_NQR_line_MHz": 1.38}, "Mg2": {"Vzz_1e21_V_per_m2": 0.03}, "Mg3": {"Vzz_1e21_V_per_m2": -0.57, "asymmetry": 0.89, "isotope": "25Mg", "quadrupole_coupling_size_MHz": 2.74, "highest_NQR_line_MHz": 0.737}, "In": {"Vzz_1e21_V_per_m2": -5.34, "asymmetry": 0.0, "Vzz_axis": "along c", "isotope": "115In", "quadrupole_coupling_size_MHz": 99.7, "highest_NQR_line_MHz": 16.6}, "Sn": {"Vzz_1e21_V_per_m2": 5.19, "asymmetry": 0.0}}}, "structure": {"cell": {"a": 4.804, "c": 21.112}, "sites": [["Mg", "2a", 0, 0, 0], ["Mg", "4d", 0, 0.5, 0.25], ["Mg", "8g", 0, 0.5, 0.0891], ["In", "2b", 0, 0, 0.5], ["Sn", "4e", 0, 0, 0.17]], "relaxed_in": "r²SCAN", "starting_structure": "a calculated one from the Alexandria database"}, "ground_state": {"method": "r²SCAN", "program": "dft", "energy_above_hull_meV_per_atom": 48, "magnetic_order": "none"}, "notes_on_the_results": {"notes": ["By Löwdin's projections, In's p orbital along the axis of Vzz holds 1.40 electrons, and the two across it 1.33 each on average. These counts move charge from anions to cations, so they compare only between sites with like neighbours, and to about 0.03 electron. In our tests an imbalance of under 0.2 electron followed the gradient poorly.", "At Mg1, Mg2, Mg3 and Sn, a coarser mesh of k-points may change the gradient by up to a quarter, or by 0.04 × 10²¹ V/m² where it is small.", "At Mg2 the asymmetry comes out as 0.00, and 25Mg's coupling and highest NQR line as 0.165 and 0.05 MHz. Only Vzz is given as a value, and it shows only that the gradient is near zero, since in a metal so small a one may be mostly the k-mesh's noise.", "Where the asymmetry is near 1, Vzz's sign and axis say little."]}, "run_times": {"this_property": ["r²SCAN single point with electric field gradients, 2 runs (10 atoms): 8 s (800 k-points) and 11 s (1,728 k-points) on 16 vCPUs (AMD EPYC).", "r²SCAN single point (10 atoms, 400 k-points): 13 s on 4 vCPUs (AMD EPYC).", "Together these used 5.9 vCPU-minutes."]}}